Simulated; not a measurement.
{"formula": "GdC2", "space_group": "I4/mmm", "property": "relaxed structure and ground state", "method": {"name": "PBE0", "program": "dft", "in_general": "The crystal is relaxed with density functional theory in a plane-wave PAW code, using PBE0, a hybrid functional with a quarter of exact exchange, with spin. DFT starts from a learned potential's guess (PET-MAD or PET-OMat) where that lies near the starting structure, and from the starting structure too where the guess goes far. A few collinear magnetic orders are tried wherever a moment survives, and the relaxation keeps the starting symmetry unless such an order lowers it. All this is at 0 K, for perfectly ordered crystals, without zero-point energy, spin–orbit coupling, a Hubbard U or long-range dispersion forces. Here r²SCAN relaxes each crystal first and searches its magnetic orders. PBE0 then relaxes it again on a coarser k-mesh, and its energy is corrected to the usual mesh by the change that r²SCAN shows between the two. In HSE06, where we tested it, that leaves an error of about 2 meV per atom in an insulator, and up to 20 in a metal. Where both functionals give a crystal no moments and a gap of over 0.15 eV, and r²SCAN shows that the coarser mesh displaces its structure, that is corrected in the same way."}, "notes": ["PBE0 began from r²SCAN's result, and ran on a coarser k-mesh. Its energy is corrected to the usual mesh by the change that r²SCAN shows between the two, which in a metal leaves it uncertain by 5 to 20 meV per atom."], "values": {"volume_Å3_per_atom": 14.47, "density_g_per_cm3": 6.93, "formation_energy_eV_per_atom": -0.175, "band_gap_eV": 0.0, "magnetic_order": "antiferromagnetic", "net_spin_moment_μB_per_formula_unit": 0.0, "largest_atomic_spin_moment_μB": 6.96}, "structure": {"cell": {"a": 3.727, "c": 6.249}, "sites": [["Gd", "2a", 0, 0, 0], ["C", "4e", 0, 0, 0.3971]], "relaxed_in": "PBE0", "starting_structure": "a calculated one from the Materials Project", "before_relaxation": {"space_group": "I4/mmm", "cell": {"a": 3.723, "c": 6.265}, "sites": [["Gd", "2a", 0, 0, 0], ["C", "4e", 0, 0, 0.3968]]}}, "notes_on_the_results": {"notes": ["Relaxed GdC₂: space group I4/mmm, 3 atoms in the primitive cell, 14.47 Å³ per atom, 6.93 g/cm³", "Neighbours: Gd has 10 C (2 at 2.48 and 8 at 2.71 Å) and 4 Gd at 3.73 Å. C has 1 C at 1.29 Å and 5 Gd (1 at 2.48 and 4 at 2.71 Å).", "Formation energy: −0.175 eV per atom, from ferromagnetic hcp Gd (space group P6_3/mmc) and graphite (space group P6_3/mmc).", "Magnetism: undecided, since PBE0 can't rank its best parallel and opposed orders. The results here are for the one that is antiferromagnetic, with no net moment. Spins are parallel out to 3.73 Å, and opposed in all of the Gd–Gd pairs at 4.09 Å and in none at 5.27 Å. The spins form alternating (001) layers, 3.1 Å apart. The moments within atomic spheres, whose radii are about 0.4 of each atom's shortest bond and so grow with it, are Gd ±6.96 μB. r²SCAN searched the magnetic orders from seven collinear starts, and its best with opposed spins was then relaxed in PBE0, as were parallel spins. In PBE0 it lies 20 meV per Gd below them, give or take 60 on these k-meshes, which is too little to rank them. The order that can't be ranked against this one has a net moment. In r²SCAN itself, the best order with opposed spins lies 20 meV per Gd below parallel spins.", "r²SCAN had relaxed the crystal to 14.48 Å³ per atom.", "Band gap (PBE0): none, so it is a metal."]}, "run_times": {"this_calculation": ["r²SCAN single point, 14 runs (spin-polarised): from 5 s (3 atoms, 200 k-points) to 24 s (12 atoms, 216 k-points, light settings) on 4 vCPUs, summing to 2.6 min.", "r²SCAN single point (6 atoms, 2,744 k-points, spin-polarised): 8 s on 16 vCPUs (AMD EPYC).", "r²SCAN relaxation, 3 runs (spin-polarised): from 7 s (3 atoms, 800 k-points, 5 steps) to 33 s (3 atoms, 5,488 k-points, 5 steps) on 4 vCPUs, summing to 51 s.", "PBE0 single point, 4 runs (spin-polarised): from 74 s (3 atoms, 864 k-points) to 2.3 min (6 atoms, 432 k-points) on 16 vCPUs (AMD EPYC), summing to 6.9 min.", "PBEsol+U single point, 4 runs (spin-polarised): from 3 s (6 atoms, 32 k-points) to 3 s (3 atoms, 75 k-points) on 4 vCPUs (AMD EPYC), summing to 12 s.", "PBEsol+U search for the lowest filling of the orbitals, 2 runs (spin-polarised, light settings): 1 s (3 atoms, 75 k-points) and 2 s (6 atoms, 32 k-points) on 4 vCPUs (AMD EPYC).", "PBE0 relaxation, 2 runs (spin-polarised): 3.7 min (3 atoms, 864 k-points, 4 steps) and 8.9 min (6 atoms, 432 k-points, 5 steps) on 16 vCPUs.", "Together these used 5.5 vCPU-hours."]}}